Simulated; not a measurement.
{"formula": "NbPOCl8", "space_group": "Pnma", "property": "Bader charges", "method": {"name": "r²SCAN+rVV10, with Bader's analysis of the density", "program": "our DFT code", "known_error": "In our tests on over 100 crystals, our DFT code's and VASP's mean charges of an element differed by 0.01 e in the median, and by about 0.3 e at most, in perchlorates, where our DFT code's match a calculation with all the electrons."}, "notes": ["Sites are numbered by element in the order of the structure's list, and are given only where an element's atoms differ by 0.05 e or more.", "A Bader charge is not an oxidation state: in a salt it's usually smaller, and in an alloy it also counts how the atoms share the space.", "Our own script averages the atoms' charges, and gives any maximum of the density on a bond between two like atoms of a non-metal or metalloid to those atoms.", "The remaining notes are on the crystal's structure and ground state.", "In a crystal of molecules, the gap in r²SCAN+rVV10 was typically 35 to 45% narrower than by G₀W₀ in our tests."], "structure": {"cell": {"a": 16.064, "b": 8.018, "c": 8.75}, "sites": [["Nb", "4c", 0.1447, 0.25, 0.0899], ["P", "4c", 0.0758, 0.25, 0.7114], ["O", "4c", 0.0714, 0.25, 0.8807], ["Cl", "4c", 0.019, 0.25, 0.2227], ["Cl", "4c", 0.228, 0.25, 0.3005], ["Cl", "4c", 0.2619, 0.25, 0.9216], ["Cl", "4c", 0.4629, 0.25, 0.8753], ["Cl", "8d", 0.1339, 0.0536, 0.628], ["Cl", "8d", 0.1365, 0.5382, 0.0619]], "relaxed_in": "r²SCAN+rVV10", "starting_structure": "a calculated one from the Materials Project"}, "values": {"mean_charges_e": {"Nb": 2.51, "P": 3.26, "O": -1.47, "Cl": -0.54}, "charges_of_unlike_sites_e": {"Cl1": -0.52, "Cl2": -0.48, "Cl3": -0.57, "Cl4": -0.58, "Cl5": -0.58, "Cl6": -0.5}, "mean_basin_volumes_Å3": {"Nb": 10.6, "P": 4.9, "O": 16.0, "Cl": 31.1}}, "ground_state": {"method": "r²SCAN+rVV10", "program": "our DFT code", "energy_above_hull_meV_per_atom": 0, "magnetic_order": "none"}, "run_times": {"this_property": ["Our DFT code, r²SCAN+rVV10 single point with Bader charges (44 atoms, 48 k-points): 42 s on 16 vCPUs (Intel Xeon)."]}}